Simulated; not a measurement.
{"formula": "Cu3PdO6", "space_group": "P2/m", "property": "electric field gradients and quadrupole couplings", "method": {"name": "r²SCAN", "program": "dft", "known_error": "In our tests on 74 crystals, none a known magnet or with a U, 83 quadrupole couplings lay typically 10% from the measured ones, but small ones can be far off, and in four salts with nearly degenerate d orbitals Fe's Mössbauer splittings were mostly 1.6 to 3 times too large."}, "notes": ["The gradients are for atoms at rest. Vzz is the tensor's principal value of largest size. A coupling is the size of eQVzz/h, for the isotope's tabulated quadrupole moment Q (Stone, IAEA, INDC(NDS)-0833, 2021). A site's number counts its element's sites in the structure's order.", "The gradients are those of the magnetic state, whose order, uneven filling of the orbitals or slight distortion can give a site a gradient or an asymmetry that the structure's symmetry forbids. Where it makes a site's atoms differ, the largest is given. An NQR line leaves out the hyperfine field of that order, which would split it.", "The remaining notes are on the crystal's structure and ground state.", "r²SCAN binds monovalent Cu in oxides too weakly against divalent Cu and the metal, by about 0.1 eV for each Cu atom in our test against measurement. So it makes Cu₂O unstable against CuO and Cu, though the real one is stable.", "Without a U, r²SCAN can turn an insulating oxide or halide with moments into a metal.", "r²SCAN can give a metal moments that are too large, or that the real one lacks, and can choose the wrong order."], "caution": "Some of these results are doubtful; see the notes after them.", "structure": {"cell": {"a": 5.831, "b": 3.021, "c": 6.056, "beta": 109.15}, "sites": [["Cu", "1a", 0, 0, 0], ["Cu", "1e", 0.5, 0.5, 0], ["Cu", "1f", 0, 0.5, 0.5], ["Pd", "1g", 0.5, 0, 0.5], ["O", "2m", 0.1262, 0, 0.3334], ["O", "2m", 0.2887, 0, 0.965], ["O", "2n", 0.402, 0.5, 0.662]], "relaxed_in": "r²SCAN", "starting_structure": "a calculated one from the Alexandria database"}, "values": {"sites": {"Cu1": {"Vzz_1e21_V_per_m2": 4.72, "asymmetry": 0.77, "Vzz_axis": "towards a neighbouring O", "isotope": "63Cu", "quadrupole_coupling_size_MHz": 25.1, "highest_NQR_line_MHz": 13.7}, "Cu2": {"Vzz_1e21_V_per_m2": -2.28, "asymmetry": 0.45, "Vzz_axis": "towards a neighbouring O", "isotope": "63Cu", "quadrupole_coupling_size_MHz": 12.1, "highest_NQR_line_MHz": 6.26}, "Cu3": {"Vzz_1e21_V_per_m2": -14.7, "asymmetry": 0.12, "Vzz_axis": "at 86° to its shortest bond (to O)", "isotope": "63Cu", "quadrupole_coupling_size_MHz": 78.0, "highest_NQR_line_MHz": 39.1}, "Pd": {"Vzz_1e21_V_per_m2": null}, "O1": {"Vzz_1e21_V_per_m2": -7.59, "asymmetry": 0.6, "isotope": "17O", "quadrupole_coupling_size_MHz": 4.7, "highest_NQR_line_MHz": 1.33}, "O2": {"Vzz_1e21_V_per_m2": -14.6, "asymmetry": 0.2, "isotope": "17O", "quadrupole_coupling_size_MHz": 9.05, "highest_NQR_line_MHz": 2.69}, "O3": {"Vzz_1e21_V_per_m2": -7.68, "asymmetry": 0.07, "isotope": "17O", "quadrupole_coupling_size_MHz": 4.76, "highest_NQR_line_MHz": 1.43}}}, "ground_state": {"method": "r²SCAN", "program": "dft", "energy_above_hull_meV_per_atom": 53, "magnetic_order": "ferromagnetic", "kind_of_order_is_decided_in_this_method": false}, "notes_on_the_results": {"notes": ["In 10²¹ V/m², Vzz comes out as +4.55 (asymmetry 0.07) at Pd. That isn't given as a value, since it's what is left of large parts that cancel, on which our codes have disagreed.", "By Löwdin's projections, Cu1's d orbitals hold 9.18 electrons, and dxy + dx²−y² − (dxz + dyz)/2 − dz² is +0.21, with z along the axis of Vzz; Cu2's d orbitals hold 9.01 electrons, and dxy + dx²−y² − (dxz + dyz)/2 − dz² is −0.02, with z along the axis of Vzz; Cu3's d orbitals hold 9.27 electrons, and dxy + dx²−y² − (dxz + dyz)/2 − dz² is −0.45, with z along the axis of Vzz. These counts move charge from anions to cations, so they compare only between sites with like neighbours, and to about 0.03 electron. A positive imbalance makes Vzz more positive, but uneven p orbitals, which aren't counted, often outweigh it.", "At O1, O2 and O3, a coarser mesh of k-points may change the gradient by up to a quarter, or by 0.04 × 10²¹ V/m² where it is small.", "The remaining notes are on the crystal's structure and ground state.", "The crystal's relaxation moved far from the starting structure.", "The crystal's relaxation began in space group Cmmm with 10 atoms in the primitive cell, and didn't keep that symmetry.", "The magnetic order is undecided, since an order that lay near or below parallel spins in rougher runs has no final run on this structure."]}, "run_times": {"this_property": ["r²SCAN single point with electric field gradients, 2 runs (10 atoms, spin-polarised): 2.2 min (1,782 k-points) and 3.3 min (3,920 k-points) on 16 vCPUs.", "r²SCAN single point (10 atoms, 882 k-points, spin-polarised): 59 s on 16 vCPUs (AMD EPYC).", "Together these used 1.7 vCPU-hours."]}}